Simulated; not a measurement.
{"formula": "Ca3La2Ag9", "space_group": "C222", "property": "electric field gradients and quadrupole couplings", "method": {"name": "r²SCAN", "program": "dft", "known_error": "In our tests on 74 crystals, 83 quadrupole couplings of various elements lay typically 10% from the measured ones, and within 25% four times in five, though small ones can be far off."}, "notes": ["The gradients are for atoms at rest. Vzz is the tensor's principal value of largest size. A coupling is the size of eQVzz/h, for the isotope's tabulated quadrupole moment Q (Stone, IAEA, INDC(NDS)-0833, 2021). A site's number counts its element's sites in the structure's order."], "caution": "Some of these results are doubtful; see the notes after them.", "values": {"sites": {"Ca1": {"Vzz_1e21_V_per_m2": 5.5, "asymmetry": 0.23, "isotope": "43Ca", "quadrupole_coupling_size_MHz": 5.43, "highest_NQR_line_MHz": 1.16}, "Ca2": {"Vzz_1e21_V_per_m2": 4.96, "asymmetry": 0.16, "isotope": "43Ca", "quadrupole_coupling_size_MHz": 4.9, "highest_NQR_line_MHz": 1.05}, "Ca3": {"Vzz_1e21_V_per_m2": 0.52, "asymmetry": 0.16, "isotope": "43Ca", "quadrupole_coupling_size_MHz": 0.509, "highest_NQR_line_MHz": 0.109}, "La": {"Vzz_1e21_V_per_m2": -0.59, "asymmetry": 0.46, "Vzz_axis": "towards a neighbouring Ag", "isotope": "139La", "quadrupole_coupling_size_MHz": 2.96, "highest_NQR_line_MHz": 0.621}, "Ag1": {"Vzz_1e21_V_per_m2": 9.58, "asymmetry": 0.01}, "Ag2": {"Vzz_1e21_V_per_m2": 3.23, "asymmetry": 0.53}, "Ag3": {"Vzz_1e21_V_per_m2": -5.47, "asymmetry": 0.34}, "Ag4": {"Vzz_1e21_V_per_m2": -4.4, "asymmetry": 0.75}}}, "structure": {"cell": {"a": 5.922, "b": 10.504, "c": 10.485}, "sites": [["Ca", "2a", 0, 0, 0], ["Ca", "2b", 0, 0.5, 0], ["Ca", "2c", 0.5, 0, 0.5], ["La", "4k", 0.25, 0.25, 0.7441], ["Ag", "2d", 0, 0, 0.5], ["Ag", "4k", 0.25, 0.25, 0.0654], ["Ag", "4k", 0.25, 0.25, 0.4417], ["Ag", "8l", 0.2322, 0.0594, 0.2554]], "relaxed_in": "r²SCAN", "starting_structure": "a guess, made by putting other elements into another crystal's structure, and relaxing or resizing it with learned potentials"}, "ground_state": {"method": "r²SCAN", "program": "dft", "energy_above_hull_meV_per_atom": 95, "magnetic_order": "none"}, "notes_on_the_results": {"notes": ["At La, a coarser mesh of k-points changes the gradient by 19%.", "At Ca1, Ca2, Ca3, Ag1, Ag2, Ag3 and Ag4, a coarser mesh of k-points may change the gradient by up to a quarter, or by 0.04 × 10²¹ V/m² where it is small."]}, "run_times": {"this_property": ["r²SCAN single point with electric field gradients, 2 runs (14 atoms): 49 s (320 k-points) and 3.0 min (576 k-points) on 16 vCPUs (Intel Xeon)."]}}